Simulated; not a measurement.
{"formula": "Ca3Al2Si3O12", "space_group": "Ia-3d", "property": "the electronic and static permittivities, Born charges and optical vibrations at Γ", "method": {"name": "the dielectric response, starting from the crystal as relaxed in HSE06+D3", "program": "our DFT code", "run_in": "HSE06+D3", "as_run": ["Our DFT code calculated the response to a field and the vibrations at Γ by perturbation theory in HSE06+D3, for the relaxed crystal. The force constants come from a coarser k-mesh than usual, and are corrected by the change that r²SCAN shows between the two."], "by_quantity": ["birefringence: HSE06+D3, of the electrons alone, at long wavelengths; in size", "refractive index: HSE06+D3, of the electrons alone, at long wavelengths"], "in_general": "Perturbation theory gives the electronic permittivity and, except in most magnets, the Born charges. Where it can't take the ground state's functional, another stands in. Harmonic vibrations give the ions' part. Against measurements, r²SCAN's electronic permittivity was typically 5% off (HSE06's 2%), at worst 31% high or 66% low, and the top frequency 3%. Across 120 crystals, r²SCAN's static permittivity was typically 4% off below 20, and 21% above. Our DFT code gives the electrons' response and force constants. A repeat uses VASP. Our own scripts take slopes where runs give only forces or Berry phases, impose symmetry and sum rules, find the modes, and apply Gonze and Lee's formulas."}, "notes": ["Our DFT code calculated the response to a field and the vibrations at Γ by perturbation theory in HSE06+D3, for the relaxed crystal. The force constants come from a coarser k-mesh than usual, and are corrected by the change that r²SCAN shows between the two."], "values": {"electronic_permittivity": 2.98, "static_permittivity": 8.3, "refractive_index": 1.727, "birefringence": 0, "lowest_optical_vibration_at_Γ_in_cm⁻¹": 158, "highest_vibration_at_Γ_without_the_longitudinal_shift_in_cm⁻¹": 1035, "highest_vibration_at_Γ_with_the_longitudinal_shift_in_cm⁻¹": 1035}, "structure": {"cell": {"a": 11.753}, "sites": [["Ca", "24c", 0.125, 0, 0.25], ["Al", "16a", 0, 0, 0], ["Si", "24d", 0.375, 0, 0.25], ["O", "96h", 0.0381, 0.0456, 0.6511]], "relaxed_in": "HSE06+D3", "starting_structure": "a measured one from the Crystallography Open Database"}, "notes_on_the_results": {"notes": ["Electronic permittivity ε∞, with the ions held: 2.98. Well below the gap and above the vibrations, the mean gives a refractive index of 1.727.", "Born charges in e, as means over directions: Ca +2.39 (principal values +2.09, +2.43 and +2.63), Al +3.18, Si +3.18, O −1.92 (principal values −2.46, −1.69 and −1.61).", "Static permittivity, with the ions free and the cell held: 8.27. Of the 5.29 that the ions add to the mean, 1.66 comes from the vibration at 451 cm⁻¹ (kinetic energy 47% Al, 33% O and 18% Ca), 1.24 from that at 401 cm⁻¹ (52% O and 38% Al) and 0.46 from that at 187 cm⁻¹ (42% O, 25% Ca, 17% Si and 16% Al). The lowest vibration that adds 0.1 or more is at 158 cm⁻¹ (72% Ca, 18% O and 11% Al), and adds 0.15. The polar vibrations' mean frequency, weighted by what each adds and taken over inverse squares, is 327 cm⁻¹.", "Optical vibrations at Γ, without the longitudinal shift, run from 158 to 1035 cm⁻¹, and number 237. The lowest one's kinetic energy is 72% Ca, 18% O and 11% Al, and the highest one's 60% O and 39% Si. With the field that a long polar wave brings, the polar vibrations reach 1028 cm⁻¹ at most, so the highest frequency is still the 1035 of one that isn't polar."]}, "run_times": {"this_calculation": ["Our DFT code, HSE06+D3 DFPT Γ-point phonons with their ground state (80 atoms, 2×2×2 k-mesh): 10 min on 32 vCPUs (Intel Xeon).", "Our DFT code, r²SCAN DFPT Γ-point phonons with their ground state, 2 runs (80 atoms): 44 s (2×2×2 k-mesh) and 3.3 min (3×3×3 k-mesh) on 16 vCPUs.", "Our DFT code, HSE06 single point (80 atoms, 2×2×2 k-mesh): 27 s on 16 vCPUs (AMD EPYC).", "Our DFT code, HSE06 DFPT permittivity and Born charges with their ground state (80 atoms, 2×2×2 k-mesh): 16 min on 32 vCPUs (AMD EPYC).", "Together these used 15 vCPU-hours."]}}